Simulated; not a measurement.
{"material": "amorphous SiO₂/largely crystalline HfO₂ with an oxide layer of 75% Ta and 25% Ga", "family": "dipole layers between amorphous silica and largely crystalline hafnia", "design": {"dopant": "Ga", "codopant": "Ta", "share": 75}, "added_cations_1e14_per_cm2": {"Ga": 1.81, "Ta": 5.44}, "method": "Learned potentials made this structure. NEP89 quenched the two films, and PET-MAD relaxed them, and then, with every mass set to 25 u, melted the middle of the stack at 5000 K, held it at 3200 K for 4.5 ps, cooled it to 1400 K in 9 ps and then to 100 K, and relaxed it. r²SCAN at 500 eV (PAW, Γ point, dipole correction) then relaxed it for up to 12 steps, towards 0.12 eV/Å. Atoms tagged 0 stayed where the potentials put them, and those tagged 2 moved as one body. The undoped stacks' and crystalline oxides' values were calculated beforehand in the DFT code, with the same PAW files. A threshold shift is the vacuum step of a blank, which is the same stack with a layer of HfO₂, less this stack's.", "check_against_measurements": "This method missed its check: for six elements, differences between mean shifts were 0.32 V off, where 0.25 was allowed and predicting no change gives 0.44. That supports a large change's direction, and not its size. The other quantities are unchecked. No measured shift was compared for Ga.", "limits": "There is no silicon channel, gate metal or fixed charge, and the layer was put at the interface by hand. The potentials have no explicit long-range electrostatics. PET-MAD's energies favour large dipoles more than r²SCAN's do, so it probably exaggerates differences between layers. The slab's free faces can set its gap. The melt's height is fixed by an assumed volume for each oxide, which the added thickness mostly repeats.", "note": "This is one small glass. Its step scatters from glass to glass by 0.6 to 1.2 V, depending on the layer, so only the mean of many is a prediction. A state's shares are as the DFT code divides it among the atoms, and another division would give other shares.", "zero_of_the_shifts": "The blank only adds HfO₂ to HfO₂, which should shift nothing, yet its vacuum step lies 0.26 ± 0.05 V from that of the stack with no layer, for an unknown cause. So the zero of these shifts is unsure by about that much, and those from the blank were mostly more negative than the measured ones. This layer's mean shift is negative from the blank and positive from the stack with no layer, so the calculation doesn't show which way it moves a threshold.", "threshold_shift_of_all_cells_V": {"mean": -0.124, "standard_error": 0.075, "cells": 127, "mean_from_the_stack_with_no_layer": 0.145}, "r2SCAN": {"vacuum_step_hafnia_less_silica_eV": -1.472, "slab_gap_eV": 4.078, "highest_filled_state_shares": {"O": 0.95, "Si": 0.0, "Hf": 0.05, "Ga": 0.0, "Ta": 0.0}, "lowest_empty_state_shares": {"O": 0.39, "Si": 0.0, "Hf": 0.12, "Ga": 0.0, "Ta": 0.49}, "threshold_shift_V": 0.327, "largest_force_left_eV_per_angstrom": 0.062, "dopants": {"Ga": {"effective_coordination_number": 4.43, "oxygen_bond_angstrom": 1.906, "share_of_its_oxygens_on_Si": 0.44, "share_of_its_oxygens_on_Hf": 0.44}, "Ta": {"effective_coordination_number": 5.64, "oxygen_bond_angstrom": 1.962, "share_of_its_oxygens_on_Si": 0.1, "share_of_its_oxygens_on_Hf": 0.77}}, "Si_O_Si_bridges": 44, "oxygens_on_one_Si": 8, "O_O_bonds": 0}, "structure_from_the_learned_potentials": {"cell_angstrom": [10.5, 10.5, 29.0], "elements": "O O O O O O O O O Si O O Si Si O Si Si Si O O O O O O O Si O O O O O Si O O O O O O O O O O Si Si Si O Si O O O Si O O O Si Si O O Si Si Si O Si O Si Si O O Si O Si Si O Hf O O Hf Hf Hf O O Hf Hf O O O O Hf O O O O Hf Hf Hf Hf Hf O O O O Hf Hf O O O Hf O Hf O O O Hf Hf O O Hf O O Hf O Hf O O O Hf Hf O O O O O O Hf O O O O O O O O O O Ga O Ta Ta O Ta O O O O O O O Ta O O O Ta Ta O O O Ga O O O", "tags": "01101110110101000101001000100111001000011100110111111101000100000100111121112212122111121122111111222112222212221121222222121221111122122212111111111111111111111111111111", "positions_angstrom": [[2.528, 2.356, 7.635], [0.361, 8.433, 12.988], [9.419, 0.812, 10.412], [9.384, 2.866, 5.362], [2.726, 5.2, 13.892], [3.23, 4.145, 11.304], [5.587, 5.271, 13.19], [5.701, 1.542, 8.02], [4.82, 1.528, 10.35], [2.192, 8.612, 9.422], [9.777, 0.232, 5.632], [1.18, 9.919, 9.378], [1.121, 2.605, 8.409], [6.677, 1.824, 13.75], [4.651, 5.591, 5.092], [5.046, 5.304, 8.247], [5.757, 1.38, 6.408], [10.028, 9.97, 9.614], [10.267, 6.33, 7.448], [6.668, 9.09, 16.783], [6.161, 8.542, 7.75], [0.676, 4.146, 8.252], [4.097, 7.247, 11.922], [8.3, 8.687, 6.08], [2.06, 7.514, 8.233], [2.782, 2.344, 6.016], [9.74, 8.666, 10.593], [6.246, 7.569, 5.307], [6.214, 5.723, 7.215], [10.306, 6.163, 11.721], [2.886, 1.5, 11.984], [9.117, 5.132, 11.164], [2.756, 3.814, 5.329], [6.211, 10.37, 5.933], [7.284, 2.295, 10.066], [10.495, 1.789, 7.568], [9.468, 9.701, 8.086], [2.093, 6.323, 5.923], [4.251, 1.66, 5.794], [3.757, 9.036, 9.232], [1.438, 2.452, 10.002], [5.986, 8.538, 10.393], [6.706, 8.83, 6.253], [8.045, 3.649, 5.949], [0.252, 7.743, 11.496], [5.33, 1.819, 12.865], [3.29, 5.213, 5.911], [6.485, 7.835, 12.805], [7.914, 1.642, 12.628], [4.798, 6.634, 9.109], [4.43, 0.987, 11.833], [5.47, 3.974, 9.123], [4.646, 9.887, 12.143], [7.767, 5.687, 11.831], [1.117, 7.121, 6.962], [8.482, 2.025, 11.126], [1.428, 1.684, 5.368], [7.371, 4.934, 5.12], [9.78, 4.975, 8.214], [2.217, 2.875, 11.386], [6.162, 5.963, 5.61], [6.855, 2.518, 5.972], [9.676, 9.382, 6.516], [8.59, 4.231, 7.389], [10.389, 1.69, 5.936], [5.188, 8.218, 9.033], [3.717, 4.89, 7.441], [0.492, 8.458, 6.27], [5.253, 8.377, 11.854], [9.103, 5.414, 9.587], [5.805, 2.387, 9.395], [6.907, 6.288, 13.062], [3.668, 9.075, 23.908], [0.301, 4.238, 18.518], [0.189, 0.284, 20.285], [7.08, 2.705, 19.965], [1.919, 2.674, 23.477], [1.92, 7.923, 23.475], [9.036, 6.83, 19.654], [7.171, 6.634, 23.844], [8.905, 3.275, 18.314], [3.668, 5.259, 22.377], [5.42, 7.922, 23.476], [1.769, 8.33, 18.206], [9.691, 7.713, 15.624], [0.257, 2.78, 19.955], [3.732, 2.838, 19.88], [0.173, 0.009, 22.376], [0.168, 8.011, 20.126], [9.593, 5.822, 17.859], [0.167, 3.825, 23.901], [5.418, 9.389, 22.088], [2.01, 1.703, 19.779], [3.697, 6.999, 16.244], [5.225, 7.259, 19.87], [5.382, 1.5, 19.537], [3.841, 4.43, 18.536], [4.099, 0.809, 17.853], [0.17, 6.635, 23.844], [3.671, 1.385, 23.85], [1.92, 4.138, 22.086], [5.931, 4.917, 15.34], [2.368, 1.227, 16.435], [8.922, 9.393, 22.084], [1.922, 1.412, 21.896], [8.923, 6.664, 21.889], [8.919, 2.672, 23.47], [0.17, 9.076, 23.901], [8.914, 1.718, 19.78], [7.167, 3.823, 23.897], [5.416, 1.41, 21.89], [7.171, 1.383, 23.84], [0.126, 9.494, 18.751], [1.94, 6.863, 19.75], [5.419, 6.661, 21.892], [5.518, 3.165, 18.11], [5.418, 2.673, 23.471], [8.919, 4.142, 22.082], [8.925, 1.413, 21.888], [0.169, 5.258, 22.375], [1.922, 6.66, 21.892], [7.17, 0.007, 22.375], [1.769, 0.25, 18.263], [3.67, 3.826, 23.903], [2.017, 7.491, 15.223], [7.168, 5.258, 22.375], [3.67, 0.008, 22.381], [0.222, 5.458, 20.176], [5.265, 6.876, 15.245], [1.66, 2.71, 15.278], [1.978, 5.427, 18.23], [3.581, 0.287, 20.203], [1.922, 9.387, 22.084], [8.921, 7.925, 23.472], [7.226, 0.208, 20.195], [3.669, 6.633, 23.847], [0.17, 1.384, 23.847], [5.417, 4.14, 22.081], [3.575, 5.599, 20.269], [7.17, 9.074, 23.9], [7.375, 5.008, 16.797], [7.732, 5.264, 20.095], [7.202, 7.865, 19.745], [10.314, 4.934, 15.089], [8.974, 5.961, 15.98], [5.371, 9.274, 19.051], [5.451, 0.119, 16.324], [0.612, 8.568, 14.863], [3.976, 9.19, 16.611], [7.374, 9.516, 18.482], [7.656, 5.987, 14.485], [9.232, 3.499, 11.315], [6.581, 0.583, 14.841], [1.949, 2.839, 17.939], [9.022, 0.307, 18.322], [1.061, 10.238, 15.652], [4.007, 7.268, 18.195], [3.465, 9.399, 18.583], [8.988, 8.383, 18.224], [3.402, 8.264, 20.275], [1.707, 7.825, 10.777], [7.115, 4.184, 18.615], [1.248, 4.126, 14.204], [6.514, 0.81, 17.815], [1.076, 3.31, 12.526], [5.628, 5.493, 18.887], [3.878, 5.494, 12.39], [4.175, 4.938, 16.516], [4.003, 1.041, 15.393], [6.651, 3.165, 14.644]]}, "structure_after_r2SCAN": {"cell_angstrom": [10.5, 10.5, 29.0], "elements": "O O O O O O O O O Si O O Si Si O Si Si Si O O O O O O O Si O O O O O Si O O O O O O O O O O Si Si Si O Si O O O Si O O O Si Si O O Si Si Si O Si O Si Si O O Si O Si Si O Hf O O Hf Hf Hf O O Hf Hf O O O O Hf O O O O Hf Hf Hf Hf Hf O O O O Hf Hf O O O Hf O Hf O O O Hf Hf O O Hf O O Hf O Hf O O O Hf Hf O O O O O O Hf O O O O O O O O O O Ga O Ta Ta O Ta O O O O O O O Ta O O O Ta Ta O O O Ga O O O", "tags": "01101110110101000101001000100111001000011100110111111101000100000100111121112212122111121122111111222112222212221121222222121221111122122212111111111111111111111111111111", "positions_angstrom": [[2.528, 2.356, 7.635], [0.4, 8.426, 12.896], [9.518, 0.826, 10.33], [9.384, 2.866, 5.362], [2.967, 5.099, 13.911], [3.359, 4.092, 11.261], [5.778, 5.173, 13.087], [5.701, 1.542, 8.02], [4.928, 1.518, 10.354], [2.243, 8.625, 9.391], [9.777, 0.232, 5.632], [1.233, 9.928, 9.326], [1.121, 2.605, 8.409], [6.845, 1.689, 13.629], [4.651, 5.591, 5.092], [5.046, 5.304, 8.247], [5.757, 1.38, 6.408], [10.089, 9.96, 9.574], [10.267, 6.33, 7.448], [6.97, 8.826, 16.524], [6.161, 8.542, 7.75], [0.676, 4.146, 8.252], [4.198, 7.191, 11.938], [8.3, 8.687, 6.08], [2.06, 7.514, 8.233], [2.782, 2.344, 6.016], [9.811, 8.638, 10.522], [6.246, 7.569, 5.307], [6.214, 5.723, 7.215], [10.434, 6.135, 11.638], [2.977, 1.464, 11.945], [9.205, 5.136, 11.132], [2.756, 3.814, 5.329], [6.211, 10.37, 5.933], [7.377, 2.324, 9.973], [10.495, 1.789, 7.568], [9.468, 9.701, 8.086], [2.093, 6.323, 5.923], [4.251, 1.66, 5.794], [3.804, 9.047, 9.21], [1.489, 2.436, 9.986], [6.04, 8.496, 10.387], [6.706, 8.83, 6.253], [8.045, 3.649, 5.949], [0.328, 7.726, 11.424], [5.442, 1.764, 12.841], [3.29, 5.213, 5.911], [6.568, 7.825, 12.814], [8.032, 1.54, 12.487], [4.8, 6.629, 9.115], [4.521, 0.948, 11.815], [5.492, 3.977, 9.117], [4.711, 9.847, 12.124], [7.883, 5.767, 11.762], [1.117, 7.121, 6.962], [8.574, 2.024, 11.022], [1.428, 1.684, 5.368], [7.371, 4.934, 5.12], [9.78, 4.975, 8.214], [2.324, 2.841, 11.332], [6.162, 5.963, 5.61], [6.855, 2.518, 5.972], [9.676, 9.382, 6.516], [8.59, 4.231, 7.389], [10.389, 1.69, 5.936], [5.217, 8.205, 9.036], [3.717, 4.89, 7.441], [0.492, 8.458, 6.27], [5.331, 8.34, 11.856], [9.105, 5.424, 9.568], [5.865, 2.398, 9.375], [7.031, 6.282, 13.025], [3.986, 8.757, 23.657], [0.585, 3.945, 18.29], [0.486, -0.021, 20.031], [7.386, 2.398, 19.741], [2.237, 2.356, 23.226], [2.237, 7.606, 23.224], [9.329, 6.548, 19.45], [7.488, 6.316, 23.593], [9.196, 2.977, 18.079], [3.986, 4.942, 22.126], [5.737, 7.605, 23.225], [2.063, 8.028, 17.939], [9.934, 7.504, 15.532], [0.55, 2.478, 19.714], [4.042, 2.531, 19.665], [0.49, -0.308, 22.126], [0.484, 7.719, 19.872], [9.865, 5.548, 17.693], [0.484, 3.507, 23.65], [5.735, 9.072, 21.837], [2.316, 1.404, 19.562], [3.827, 6.702, 16.038], [5.516, 6.958, 19.623], [5.687, 1.211, 19.31], [4.126, 4.118, 18.316], [4.406, 0.535, 17.619], [0.488, 6.318, 23.593], [3.988, 1.067, 23.599], [2.237, 3.821, 21.835], [6.17, 4.734, 15.214], [2.638, 0.978, 16.235], [9.239, 9.076, 21.833], [2.239, 1.094, 21.645], [9.24, 6.347, 21.639], [9.237, 2.354, 23.219], [0.488, 8.759, 23.651], [9.217, 1.407, 19.529], [7.484, 3.505, 23.646], [5.733, 1.093, 21.639], [7.488, 1.066, 23.59], [0.428, 9.198, 18.496], [2.243, 6.568, 19.499], [5.737, 6.344, 21.641], [5.824, 2.876, 17.878], [5.735, 2.355, 23.22], [9.236, 3.824, 21.832], [9.242, 1.096, 21.637], [0.486, 4.941, 22.124], [2.239, 6.343, 21.641], [7.487, -0.311, 22.124], [2.096, -0.044, 18.063], [3.987, 3.508, 23.652], [2.235, 7.424, 14.971], [7.486, 4.941, 22.124], [3.987, -0.31, 22.13], [0.536, 5.151, 19.945], [5.439, 6.675, 15.124], [1.954, 2.516, 15.131], [2.258, 5.145, 17.958], [3.902, -0.016, 19.963], [2.24, 9.07, 21.833], [9.238, 7.608, 23.221], [7.539, -0.102, 19.949], [3.986, 6.316, 23.596], [0.487, 1.066, 23.596], [5.734, 3.822, 21.83], [3.863, 5.291, 20.022], [7.487, 8.757, 23.65], [7.648, 4.797, 16.632], [8.023, 4.96, 19.886], [7.487, 7.563, 19.51], [10.536, 4.736, 15.032], [9.193, 5.785, 15.851], [5.669, 8.968, 18.797], [5.717, -0.156, 16.117], [0.774, 8.45, 14.739], [4.239, 8.904, 16.41], [7.663, 9.216, 18.236], [7.85, 5.909, 14.387], [9.302, 3.5, 11.278], [6.828, 0.403, 14.653], [2.264, 2.559, 17.749], [9.317, 0.011, 18.063], [1.223, 10.093, 15.567], [4.276, 6.966, 17.967], [3.758, 9.107, 18.345], [9.275, 8.088, 18.021], [3.694, 7.967, 20.035], [1.8, 7.848, 10.757], [7.412, 3.892, 18.409], [1.49, 3.987, 14.162], [6.809, 0.526, 17.595], [1.192, 3.289, 12.466], [5.913, 5.19, 18.664], [4.042, 5.42, 12.353], [4.423, 4.653, 16.319], [4.241, 0.73, 15.167], [6.906, 3.011, 14.533]]}, "run_times": ["melt and quench of 2 cells with the learned potential PET-MAD, 64 runs (170 atoms): 2,412 to 5,219 s each on 4 vCPUs (AMD EPYC, Intel Xeon).", "r²SCAN relaxation, 128 runs (170 atoms): 120 to 754 s each on 16 vCPUs (AMD EPYC, Intel Xeon).", "HSE06 single point, 4 runs (170 atoms): 473 to 785 s each on 16 vCPUs (AMD EPYC, Intel Xeon)."]}